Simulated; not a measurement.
{"formula": "Ti4NbIr", "space_group": "C2/m", "property": "Bader charges", "method": {"name": "r²SCAN, with Bader's analysis of the density", "program": "our DFT code", "known_error": "In our tests on over 100 crystals, our DFT code's and VASP's mean charges of an element differed by 0.01 e in the median, and by about 0.3 e at most, in perchlorates, where our DFT code's match a calculation with all the electrons."}, "notes": ["Sites are numbered by element in the order of the structure's list, and are given only where an element's atoms differ by 0.05 e or more.", "A Bader charge is not an oxidation state: in a salt it's usually smaller, and in an alloy it also counts how the atoms share the space.", "Our own script averages the atoms' charges, and gives any maximum of the density on a bond between two like atoms of a non-metal or metalloid to those atoms.", "Electrons between the atoms, as in an electride, count as an atom's unless the density has a maximum there.", "The values leave out spin–orbit coupling."], "caution": "The crystal's structure or ground state is in some doubt; see the notes after the results.", "structure": {"cell": {"a": 9.652, "b": 4.418, "c": 5.653, "beta": 125.71}, "sites": [["Ti", "4i", 0.3221, 0, 0.6743], ["Ti", "4i", 0.3404, 0, 0.187], ["Nb", "2a", 0, 0, 0], ["Ir", "2c", 0, 0, 0.5]], "relaxed_in": "r²SCAN", "starting_structure": "a calculated one from the Alexandria database"}, "values": {"mean_charges_e": {"Ti": 0.87, "Nb": -0.7, "Ir": -2.79}, "charges_of_unlike_sites_e": {"Ti1": 0.78, "Ti2": 0.97}, "mean_basin_volumes_Å3": {"Ti": 12.2, "Nb": 21.6, "Ir": 27.6}}, "ground_state": {"method": "r²SCAN", "program": "our DFT code", "energy_above_hull_meV_per_atom": 22, "magnetic_order": "antiferromagnetic"}, "notes_on_the_results": {"notes": ["The remaining notes are on the crystal's structure and ground state.", "Only some starts reach its moments, and DFT often gives such a metal moments that the real one lacks, so this one's may not be real."]}, "run_times": {"this_property": ["Our DFT code, r²SCAN single point with Bader charges (12 atoms, 486 k-points, spin-polarised): 1.9 min on 16 vCPUs (AMD EPYC)."]}}